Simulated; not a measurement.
{"formula": "HgPaI6", "space_group": "C2/m", "property": "refractive index and optical absorption", "method": {"name": "r²SCAN+rVV10 by independent particles, moved to HSE06's gap, without excitons, local fields, phonons or spin–orbit coupling", "program": "dft"}, "notes": ["The remaining notes are on the crystal's structure and ground state.", "Few compounds of Pa have been made, so a missing competing phase is likelier than usual.", "A partly filled 5f shell has several states in r²SCAN, and a calculation can end in one that is up to 0.1 eV per atom above the lowest, with another gap and another ranking of the magnetic orders.", "r²SCAN puts the filled 5f levels of protactinium too high and the empty ones too low, so the real gap may be much wider than r²SCAN's, as it was by 1.5 to 2 eV in our tests of three dioxides.", "r²SCAN+rVV10 can choose the wrong magnetic order, or give one to a crystal that really has none."], "caution": "Some of these results are doubtful; see the notes after them.", "values": {"refractive_index_at_589_nm": null, "onset_of_direct_absorption_at_1_per_μm_eV": null}, "structure": {"cell": {"a": 7.469, "b": 12.74, "c": 7.499, "beta": 112.01}, "sites": [["Hg", "2a", 0, 0, 0], ["Pa", "2d", 0, 0.5, 0.5], ["I", "4i", 0.2616, 0, 0.7411], ["I", "8j", 0.2604, 0.3296, 0.7562]], "relaxed_in": "r²SCAN+rVV10", "starting_structure": "a calculated one from the Open Quantum Materials Database"}, "ground_state": {"method": "r²SCAN+rVV10", "program": "dft", "energy_above_hull_meV_per_atom": 67, "magnetic_order": "ferromagnetic", "kind_of_order_is_decided_in_this_method": false}, "notes_on_the_results": {"notes": ["The unshifted direct gap is under 0.15 eV. The dipoles grow as one over that gap, and a shift doesn't shrink them, so the absorption near the edge can be far too high. So none of the figures in these notes is given as a value.", "Optical spectrum by independent particles, in the DFT code with r²SCAN+rVV10, without excitons, local fields, phonons or spin–orbit coupling. Every transition is moved up by 1.53 eV, which makes the least direct gap 1.63 eV, as in HSE06. That is also its band gap.", "The transition across r²SCAN+rVV10's least direct gap, at Γ, is forbidden or nearly so: its Kane energy 2|p|²/m is under 0.01 eV. The first one at that point whose mean Kane energy is 1 eV or more lies 1.60 eV higher.", "Averaged over polarisations, absorption reaches 1 per μm (10⁴ cm⁻¹) at 1.74 eV, which is 0.11 eV above the band gap of 1.63 eV, and 10 per μm at 3.74 eV. At 589 nm (2.10 eV) it is 0.15 per μm.", "The polarisations' onsets lie close together: their spread, from where one reaches 1 per μm to where all do, is 0.04 eV.", "Up to 9 eV, the mean ε₂, smoothed by 0.1 eV, has peaks of 0.20 at 1.8 eV, 6.3 at 5.9 eV and 6.4 at 8.4 eV.", "With the ions held, the mean permittivity is 4.86 in the static limit, for a long-wave index of 2.21 and a birefringence of 0.035. At 589 nm the mean refractive index is 2.30 (2.29 at 31° from c, 2.29 along b and 2.32 at 53° from a), with a birefringence of 0.033. That photon's energy lies above the direct gap, so the index there is the real part of a complex one, and can change fast with the wavelength. The mean index rises by 0.1295 from 656 to 486 nm, for an Abbe number of 10.1, which doesn't count, since the crystal absorbs at or near those wavelengths.", "Sunlight (AM1.5G) offers 24.7 mA/cm² above the band gap of 1.63 eV, of which a film 500 nm thick on a mirror, with no reflection at its front, absorbs 7.6. With only the radiative loss of a perfect absorber with that gap, the film's efficiency would be 9.1%.", "The shift exceeds the gap that it corrects, so the strength of the absorption near the edge is uncertain. In a magnet one shift for all transitions is crude, and those within an ion's own shell, which colour many such crystals, are missing. Local fields would lower the index and the absorption most for light polarised perpendicular to its layers. With Pa, spin–orbit coupling could lower the edge by anything from almost nothing to about 1.2 eV, and no value from this spectrum is corrected for that. If p, d or f levels of Hg, Pa and I form a band edge, spin–orbit coupling mixes them, which can brighten a weak or forbidden transition, though not one that parity forbids. r²SCAN+rVV10 misplaces the f levels of Pa, so the transitions from or to them are unreliable.", "The remaining notes are on the crystal's structure and ground state.", "Started from a learned potential's guess instead, DFT relaxes the crystal into another form, with space group P-1 and 41.94 Å³ per atom, which is 5 meV per atom lower.", "The ground state's moments on protactinium are the spins alone, without the orbital moments that spin–orbit coupling brings. The real moments on protactinium, and their order, may be quite different, or they may vanish.", "The magnetic order is undecided, since the lowest states are too close to rank with confidence. The spins lie 7.4 Å or more apart and hardly couple, so they would be paramagnetic at all but the lowest temperatures."], "on_the_method": {"known_error": "Our tests don't cover a spectrum that fails its checks."}}, "run_times": {"this_property": ["HSE06 single point with band energies, 2 runs (8 atoms, 3×3×3 k-mesh, bands at 7 k-points, spin-polarised): 3.5 to 7.8 min each on 16 vCPUs (Intel Xeon).", "PBEsol+U single point, 2 runs (8 atoms, 8 k-points, spin-polarised): 17 to 42 s each on 4 vCPUs (Intel Xeon).", "PBEsol+U search for the lowest filling of the orbitals (8 atoms, 8 k-points, spin-polarised, light settings): 72 s on 4 vCPUs (Intel Xeon).", "r²SCAN+rVV10 single point with independent-particle optics, 2 runs (8 atoms, 288 k-points, spin-polarised): 98 s (1 k-point for the optics, 24 empty bands) and 15 min (68 empty bands, k·p interpolation between the k-points) on 16 vCPUs (Intel Xeon).", "Together these used 7.7 vCPU-hours."]}}